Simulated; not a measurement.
{"material": "amorphous SiO₂/largely crystalline HfO₂ with an oxide layer of 50% Be and 50% V, at 10.9×10¹⁴ cations/cm²", "family": "thinner and thicker dipole layers between amorphous silica and largely crystalline hafnia", "design": {"dopant": "V", "codopant": "Be", "share": 50, "cations": 12}, "added_cations_1e14_per_cm2": {"Be": 5.44, "V": 5.44}, "method": "Learned potentials made this structure. NEP89 quenched the two films, and PET-MAD relaxed them, and then, with every mass set to 25 u, melted the middle of the stack at 5000 K, held it at 3200 K for 4.5 ps, cooled it to 1400 K in 9 ps and then to 100 K, and relaxed it. r²SCAN at 500 eV (PAW, Γ point, dipole correction) then relaxed it for up to 12 steps, towards 0.12 eV/Å. Atoms tagged 0 stayed where the potentials put them, and those tagged 2 moved as one body. The undoped stacks' and crystalline oxides' values were calculated beforehand in the DFT code, with the same PAW files. A threshold shift is the vacuum step of a blank, which is the same stack with a layer of HfO₂, less this stack's. The blank's layer has as many cations as this one. What HSE06 adds to the blank is taken from a blank with eight. No cell was tested for whether bonds still join the silica to the hafnia.", "check_against_measurements": "At this dose the method failed its check. With La, Al and Y, mean shifts from the blank were 0.37 V off, where predicting no shift gives 0.29, though the three came out in the measured order. From the stack with no layer, which wasn't the check's zero, they were 0.20 V off. The measured values were interpolated or scaled from other doses, and the other elements and quantities are unchecked at this one. No measured shift was compared for Be. No measured shift was compared for V.", "limits": "There is no silicon channel, gate metal or fixed charge, and the layer was put at the interface by hand. The potentials have no explicit long-range electrostatics. PET-MAD's energies favour large dipoles more than r²SCAN's do, so it probably exaggerates differences between layers. The slab's free faces can set its gap. The melt's height is fixed by an assumed volume for each oxide, which the added thickness mostly repeats.", "note": "This is one small glass. Its step scatters from glass to glass by 0.6 to 1.2 V, depending on the layer, so only the mean of many is a prediction. A state's shares are as the DFT code divides it among the atoms, and another division would give other shares.", "zero_of_the_shifts": "The blank only adds HfO₂ to HfO₂, which should shift nothing, yet its vacuum step lies 0.41 ± 0.05 V from that of the stack with no layer, for an unknown cause. So the zero of these shifts is unsure by about that much, and those from the blank were mostly more negative than the measured ones. This layer's mean shift is negative from the blank and positive from the stack with no layer, so the calculation doesn't show which way it moves a threshold.", "threshold_shift_of_all_cells_V": {"mean": -0.042, "standard_error": 0.078, "cells": 124, "mean_from_the_stack_with_no_layer": 0.357}, "r2SCAN": {"vacuum_step_hafnia_less_silica_eV": -0.962, "slab_gap_eV": 1.125, "highest_filled_state_shares": {"Si": 0.0, "O": 0.94, "Hf": 0.06, "Be": 0.0, "V": 0.0}, "lowest_empty_state_shares": {"Si": 0.01, "O": 0.25, "Hf": 0.0, "Be": 0.0, "V": 0.74}, "threshold_shift_V": -0.402, "largest_force_left_eV_per_angstrom": 0.144, "dopants": {"Be": {"effective_coordination_number": 3.26, "oxygen_bond_angstrom": 1.587, "share_of_its_oxygens_on_Si": 0.32, "share_of_its_oxygens_on_Hf": 0.47}, "V": {"effective_coordination_number": 3.88, "oxygen_bond_angstrom": 1.716, "share_of_its_oxygens_on_Si": 0.14, "share_of_its_oxygens_on_Hf": 0.41}}, "Si_O_Si_bridges": 43, "oxygens_on_one_Si": 10, "O_O_bonds": 0}, "structure_from_the_learned_potentials": {"cell_angstrom": [10.5, 10.5, 30.0], "elements": "Si O O O O Si Si O O O Si O Si O O Si Si O Si Si O O O O O O O Si O O Si O O O O O O O Si O Si Si O O Si O Si O O O O Si O O O O Si O O O Si O O Si O O Si O O Si Si Si O O O O Hf O O Hf Hf O O O O O Hf O O O O O Hf O O O Hf O O O O O O Hf O O Hf Hf Hf O O O O O Hf O O Hf Hf Hf O O Hf O O Hf O O O O Hf Hf O O Hf O Hf O Hf Hf O Hf Hf O O O O O O O O O O Be O Be O V O O V O Be Be O O O V V V Be O V O O O Be", "tags": "111110100100100011010101010011010011110010011010100100100001111001011011112111211211121112121122212211112122121221111112222221212122112222122222111111111111111111111111111111111", "positions_angstrom": [[7.998, 9.638, 15.808], [6.41, 6.952, 11.306], [1.795, 8.302, 11.218], [8.775, 8.714, 12.388], [9.597, 9.451, 15.424], [1.683, 9.349, 5.911], [9.091, 7.103, 9.526], [3.358, 4.165, 8.507], [4.925, 0.256, 5.669], [8.798, 8.689, 9.871], [9.61, 0.079, 6.096], [5.833, 0.377, 8.136], [3.359, 1.76, 11.31], [0.012, 7.313, 8.788], [5.95, 8.423, 5.34], [5.747, 9.278, 8.406], [8.531, 2.123, 10.022], [2.061, 2.745, 11.481], [7.364, 8.308, 6.184], [6.32, 2.851, 12.057], [2.105, 6.207, 7.755], [0.38, 4.415, 12.402], [8.967, 1.576, 5.918], [8.12, 3.452, 14.883], [4.511, 8.769, 7.46], [5.428, 8.931, 9.902], [7.072, 8.589, 7.767], [4.584, 9.181, 5.866], [7.195, 2.755, 10.69], [4.809, 2.037, 12.077], [1.116, 0.447, 8.216], [6.149, 4.368, 12.4], [8.209, 4.13, 6.608], [3.106, 8.949, 5.188], [10.431, 6.798, 13.354], [2.404, 6.13, 12.565], [9.965, 2.884, 10.428], [7.104, 1.878, 13.157], [8.014, 2.541, 6.84], [8.266, 6.064, 8.508], [9.081, 7.118, 12.486], [0.682, 6.831, 7.383], [0.907, 7.991, 6.305], [0.122, 10.17, 11.737], [5.625, 8.328, 11.385], [1.533, 2.036, 8.201], [9.169, 9.688, 11.117], [8.243, 2.182, 8.412], [1.384, 4.809, 9.946], [2.145, 10.183, 7.223], [6.48, 2.259, 6.432], [1.593, 9.901, 11.15], [10.131, 0.107, 7.653], [10.202, 5.732, 6.727], [5.488, 6.369, 13.894], [7.892, 6.78, 6.014], [8.597, 5.654, 6.958], [3.987, 2.076, 7.241], [8.492, 9.428, 5.776], [9.24, 6.438, 11.009], [0.799, 3.694, 10.993], [3.422, 6.469, 10.104], [8.546, 0.598, 10.626], [5.31, 1.259, 6.873], [0.48, 10.253, 5.217], [3.688, 1.838, 9.74], [3.064, 2.584, 8.44], [1.415, 10.327, 9.627], [4.176, 8.03, 12.066], [2.675, 5.5, 9.074], [2.95, 7.207, 11.488], [1.044, 5.617, 13.264], [8.863, 0.334, 19.152], [7.018, 2.674, 20.918], [1.863, 9.313, 22.998], [0.209, 0.187, 21.005], [6.04, 0.184, 13.826], [6.869, 7.749, 20.218], [8.861, 9.313, 22.996], [0.073, 9.774, 19.145], [3.592, 9.379, 19.629], [3.613, 8.987, 24.811], [3.661, 9.43, 17.177], [4.529, 7.529, 18.709], [9.309, 8.406, 19.871], [1.859, 1.34, 22.796], [10.375, 4.244, 19.493], [10.326, 5.454, 21.069], [3.637, 5.32, 21.212], [5.362, 4.061, 22.997], [0.012, 0.787, 17.255], [8.863, 4.065, 23.0], [7.33, 9.466, 19.336], [7.056, 8.807, 14.706], [3.612, 1.294, 24.751], [0.111, 6.546, 24.761], [3.614, 10.426, 23.28], [7.051, 5.395, 21.156], [7.112, 6.545, 24.756], [1.863, 4.065, 22.995], [2.628, 6.964, 16.745], [7.19, 0.148, 21.092], [3.57, 0.305, 21.111], [5.4, 1.433, 20.567], [0.115, 3.735, 24.81], [5.175, 4.914, 19.39], [5.362, 7.841, 24.387], [0.111, 10.428, 23.281], [7.027, 4.059, 19.413], [7.111, 3.735, 24.812], [0.112, 2.764, 21.005], [0.111, 8.989, 24.81], [8.86, 1.341, 22.8], [3.734, 2.737, 20.557], [5.147, 6.609, 20.7], [1.537, 3.021, 18.974], [0.871, 5.77, 18.436], [8.856, 1.629, 20.729], [8.678, 6.665, 20.685], [8.861, 7.841, 24.387], [8.863, 6.592, 22.802], [3.614, 6.545, 24.759], [5.362, 2.59, 24.386], [5.36, 1.34, 22.8], [0.112, 1.295, 24.753], [1.892, 1.754, 20.743], [7.11, 8.986, 24.811], [3.974, 8.171, 21.042], [5.36, 6.588, 22.803], [6.908, 3.993, 17.26], [8.862, 2.59, 24.386], [1.861, 7.842, 24.39], [8.849, 2.973, 19.182], [3.769, 1.501, 17.029], [0.112, 5.18, 23.287], [5.363, 9.312, 22.994], [3.613, 5.179, 23.285], [7.113, 1.294, 24.757], [1.856, 1.78, 17.472], [7.113, 5.177, 23.285], [1.861, 6.592, 22.806], [1.862, 2.59, 24.382], [7.113, 10.428, 23.283], [3.612, 3.736, 24.81], [5.746, 2.237, 15.644], [5.416, 10.25, 19.29], [5.459, 7.414, 16.153], [8.607, 5.455, 19.086], [7.597, 9.294, 17.305], [2.815, 0.281, 11.775], [1.768, 8.274, 19.343], [7.841, 6.437, 13.293], [9.937, 1.55, 14.62], [6.499, 5.844, 12.374], [1.868, 0.352, 15.596], [3.59, 0.146, 16.011], [7.614, 0.604, 15.208], [1.348, 7.286, 17.975], [6.176, 9.576, 12.25], [1.971, 0.39, 19.089], [5.085, 2.846, 16.947], [7.737, 6.099, 15.822], [2.688, 4.278, 15.67], [0.546, 4.232, 15.78], [1.457, 5.095, 14.778], [0.133, 8.287, 17.459], [4.054, 4.147, 16.371], [4.153, 7.794, 17.089], [6.702, 7.001, 14.724], [8.171, 4.445, 16.191], [4.068, 4.224, 20.272], [5.729, 2.404, 18.695], [0.138, 0.362, 15.559], [4.449, 10.446, 14.792], [1.636, 3.255, 16.168], [9.823, 4.389, 16.68], [8.214, 1.913, 14.413]]}, "structure_after_r2SCAN": {"cell_angstrom": [10.5, 10.5, 30.0], "elements": "Si O O O O Si Si O O O Si O Si O O Si Si O Si Si O O O O O O O Si O O Si O O O O O O O Si O Si Si O O Si O Si O O O O Si O O O O Si O O O Si O O Si O O Si O O Si Si Si O O O O Hf O O Hf Hf O O O O O Hf O O O O O Hf O O O Hf O O O O O O Hf O O Hf Hf Hf O O O O O Hf O O Hf Hf Hf O O Hf O O Hf O O O O Hf Hf O O Hf O Hf O Hf Hf O Hf Hf O O O O O O O O O O Be O Be O V O O V O Be Be O O O V V V Be O V O O O Be", "tags": "111110100100100011010101010011010011110010011010100100100001111001011011112111211211121112121122212211112122121221111112222221212122112222122222111111111111111111111111111111111", "positions_angstrom": [[7.483, 9.602, 15.673], [6.339, 7.125, 11.368], [1.723, 8.299, 11.149], [8.549, 8.739, 12.369], [9.099, 9.408, 15.347], [1.683, 9.349, 5.911], [9.074, 7.124, 9.519], [3.358, 4.165, 8.507], [4.925, 0.256, 5.669], [8.798, 8.718, 9.848], [9.61, 0.079, 6.096], [5.833, 0.377, 8.136], [3.211, 1.777, 11.313], [0.012, 7.313, 8.788], [5.95, 8.423, 5.34], [5.747, 9.278, 8.406], [8.464, 2.129, 10.017], [1.943, 2.774, 11.484], [7.364, 8.308, 6.184], [6.209, 2.95, 11.943], [2.105, 6.207, 7.755], [0.26, 4.489, 12.346], [8.967, 1.576, 5.918], [7.838, 3.4, 14.985], [4.511, 8.769, 7.46], [5.378, 9.01, 9.911], [7.072, 8.589, 7.767], [4.584, 9.181, 5.866], [7.072, 2.744, 10.59], [4.659, 2.056, 12.14], [1.116, 0.447, 8.216], [5.94, 4.47, 12.134], [8.209, 4.13, 6.608], [3.106, 8.949, 5.188], [10.226, 6.876, 13.327], [2.243, 6.208, 12.631], [9.874, 2.918, 10.428], [6.951, 2.052, 13.079], [8.014, 2.541, 6.84], [8.266, 6.064, 8.508], [8.836, 7.135, 12.489], [0.682, 6.831, 7.383], [0.907, 7.991, 6.305], [0.029, 10.105, 11.782], [5.507, 8.47, 11.431], [1.533, 2.036, 8.201], [9.068, 9.69, 11.134], [8.243, 2.182, 8.412], [1.341, 4.804, 9.905], [2.145, 10.183, 7.223], [6.48, 2.259, 6.432], [1.492, 9.888, 11.16], [10.131, 0.107, 7.653], [10.202, 5.732, 6.727], [5.254, 6.25, 13.772], [7.892, 6.78, 6.014], [8.597, 5.654, 6.958], [3.987, 2.076, 7.241], [8.492, 9.428, 5.776], [9.1, 6.466, 11.009], [0.701, 3.741, 10.966], [3.375, 6.429, 10.172], [8.493, 0.622, 10.649], [5.31, 1.259, 6.873], [0.48, 10.253, 5.217], [3.647, 1.861, 9.775], [3.064, 2.584, 8.44], [1.334, 10.377, 9.657], [4.06, 8.084, 12.079], [2.675, 5.5, 9.074], [2.858, 7.215, 11.517], [0.834, 5.703, 13.253], [8.312, 0.354, 19.018], [6.428, 2.685, 20.798], [1.269, 9.34, 22.878], [-0.367, 0.207, 20.886], [5.484, 0.566, 13.673], [6.292, 7.755, 20.075], [8.267, 9.34, 22.877], [-0.496, 9.77, 19.05], [3.042, 9.389, 19.52], [3.019, 9.014, 24.691], [3.23, 9.41, 17.019], [3.969, 7.504, 18.587], [8.728, 8.429, 19.777], [1.264, 1.368, 22.677], [9.817, 4.252, 19.333], [9.727, 5.453, 20.925], [3.053, 5.336, 21.084], [4.768, 4.089, 22.877], [-0.488, 0.774, 17.111], [8.269, 4.092, 22.88], [6.771, 9.477, 19.222], [6.663, 8.622, 14.637], [3.018, 1.321, 24.631], [-0.483, 6.573, 24.642], [3.02, 10.453, 23.16], [6.474, 5.412, 21.031], [6.518, 6.572, 24.636], [1.269, 4.092, 22.876], [2.121, 7.002, 16.63], [6.623, 0.162, 20.964], [2.996, 0.314, 20.995], [4.822, 1.435, 20.463], [-0.479, 3.762, 24.69], [4.599, 4.907, 19.268], [4.768, 7.868, 24.267], [-0.483, 10.455, 23.162], [6.45, 4.08, 19.315], [6.517, 3.762, 24.692], [-0.455, 2.78, 20.859], [-0.483, 9.016, 24.69], [8.266, 1.368, 22.68], [3.164, 2.75, 20.427], [4.573, 6.612, 20.589], [0.98, 2.999, 18.821], [0.427, 5.795, 18.411], [8.286, 1.645, 20.604], [8.101, 6.668, 20.559], [8.267, 7.868, 24.268], [8.269, 6.62, 22.683], [3.019, 6.572, 24.639], [4.767, 2.617, 24.266], [4.766, 1.367, 22.681], [-0.482, 1.322, 24.633], [1.318, 1.77, 20.624], [6.516, 9.013, 24.691], [3.422, 8.184, 20.922], [4.766, 6.615, 22.683], [6.405, 3.956, 17.16], [8.268, 2.617, 24.266], [1.267, 7.869, 24.271], [8.264, 2.987, 19.067], [3.283, 1.475, 16.866], [-0.482, 5.207, 23.168], [4.769, 9.339, 22.875], [3.019, 5.206, 23.166], [6.519, 1.321, 24.638], [1.357, 1.736, 17.357], [6.518, 5.204, 23.165], [1.267, 6.62, 22.686], [1.268, 2.617, 24.263], [6.519, 10.455, 23.164], [3.018, 3.763, 24.691], [5.261, 2.227, 15.441], [4.854, 10.262, 19.176], [5.004, 7.236, 16.067], [8.024, 5.474, 18.933], [7.049, 9.327, 17.181], [2.695, 0.301, 11.794], [1.228, 8.312, 19.234], [7.659, 6.374, 13.316], [9.519, 1.47, 14.485], [6.343, 5.931, 12.347], [1.408, 0.25, 15.498], [3.107, 0.104, 15.867], [7.126, 0.554, 15.023], [0.844, 7.3, 17.875], [5.931, 9.783, 12.285], [1.426, 0.384, 18.975], [4.595, 2.785, 16.805], [7.431, 6.036, 15.849], [2.238, 4.234, 15.58], [0.136, 4.25, 15.777], [1.097, 5.139, 14.784], [-0.422, 8.254, 17.387], [3.585, 4.104, 16.304], [3.677, 7.762, 16.957], [6.342, 6.902, 14.759], [7.806, 4.394, 16.285], [3.476, 4.242, 20.142], [5.168, 2.388, 18.547], [-0.32, 0.276, 15.442], [4.004, 10.454, 14.671], [1.184, 3.18, 16.005], [9.484, 4.344, 16.803], [7.895, 1.887, 14.356]]}, "run_times": ["melt and quench of 2 cells with the learned potential PET-MAD, 64 runs (177 atoms): 2,160 to 5,797 s each on 4 vCPUs (AMD EPYC, Intel Xeon).", "r²SCAN relaxation, 128 runs (177 atoms): 133 to 955 s each on 16 vCPUs (AMD EPYC, Intel Xeon).", "HSE06 single point, 4 runs (177 atoms): 702 to 1,275 s each on 16 vCPUs (AMD EPYC, Intel Xeon)."]}